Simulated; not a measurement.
{"material": "P4₁2₁2 Ti₅Si₄(001) on P4/mmm TiAl(101)", "family": "joints between two conductors", "design": {"substrate": "TiAl", "film": "Ti5Si4", "fit": 1}, "method": "One abrupt interface between two stoichiometric slabs in vacuum, at 0 K, with the film strained to the substrate. Indices are on the axes of each space group's standard setting. Each crystal was relaxed beforehand in r²SCAN+rVV10 in VASP. The learned potential PET-MAD ranked its faces and endings, and with D3 chose the arrangement, and but for magnetic metals and some other magnets set the film's thinning and inner displacements and each slab's far face, which DFT holds as they are. r²SCAN+rVV10 in our DFT code (PAW, 480 eV, dipole correction) relaxed up to 6 Å on each side of the interface, and the same atoms of each slab alone, for up to three pairs of endings. The values are those of the pair with the highest work of separation less the cost of its two cuts, which is the potential's less what the bare slabs gain in DFT.", "check_against_measurements": {"summary": "The works were compared with published values for 30 pairs. The 6 pairs of solid elements, whose values rest on estimated surface energies, were 0.27 J/m² off (root mean square), but the 24 of a metal on a carbide, nitride or boride, mostly measured as liquid drops and then raised by 28% (the median by which the solid metals' calculated surface energies exceed their liquids' measured surface tensions), were 1.3 J/m² too high on average, and their differences hardly beat predicting none (1.15 against 1.26 J/m²). The work functions of 41 faces, nearly all of elements, were 0.31 eV off, and 0.11 eV too low on average. Works between other compounds, and the distance, are unchecked. About a fifth of the library was added after this comparison: most of its magnets, ordered alloys and semimetals, every crystal of over 24 atoms, and those with Pr, Nd or a noble gas.", "properties": {"work of separation": {"bar": "missed, with an error in a change of 1.18 J/m², against a bar of 0.45 and 1.44 for predicting no change", "least_change_taken_as_resolved": "1.45 J/m²"}, "contact potential": {"bar": "missed, with an error in a change of 0.41 eV, against a bar of 0.30 and 0.82 for predicting no change", "least_change_taken_as_resolved": "0.45 eV"}}}, "warnings": ["Only those faces of Ti₅Si₄ that have small cells were tried, so it may have one of lower energy.", "Nothing tests how far the two crystals would react in time, or whether this interface could be grown. Other faces, endings or oxygen contents can give very different values."], "substrate": {"formula": "TiAl", "space_group": "P4/mmm", "lattice_lengths_A": [2.806, 2.806, 4.061], "face": "(101)", "cells_in_the_ending": 1, "outer_planes_before_relaxing": "TiAl, TiAl at 2.3 Å", "on_the_relaxed_bare_face": "each element's outermost atom lies at a depth of 0.0 Å for Al and 0.1 Å for Ti", "bare_work_function_eV": 4.39}, "film": {"formula": "Ti5Si4", "space_group": "P4_12_12", "lattice_lengths_A": [6.679, 6.679, 12.144], "face": "(001)", "cells_in_the_ending": 1, "outer_planes_before_relaxing": "Ti, Si₂ at 0.5 Å, Ti₂ at 1.1 Å, Si₂ at 1.8 Å", "on_the_relaxed_bare_face": "each element's outermost atom lies at a depth of 0.0 Å for Si and 0.2 Å for Ti", "note": "The lattice lengths are the unstrained crystal's, and the bare levels the strained film's.", "bare_work_function_eV": 4.4}, "fit": "3 cells of Ti₅Si₄(001) on 10 of TiAl(101), with [110] along [13-1], in 138.5 Å² and 208 atoms; the film is strained by +3.5% and +0.1% in the plane and −0.7% along its normal", "values": {"work_of_separation_J_per_m2": 3.18, "shortest_distance_across_A": 2.45, "contact_potential_eV": 0.01}, "standard_errors": {}, "definitions": {"work_of_separation_J_per_m2": "The energy to part the interface into two relaxed slabs, with the film still strained.", "shortest_distance_across_A": "The shortest distance between an atom of the substrate and one of the film.", "contact_potential_eV": "The film's work function less the substrate's, on the bare faces that join."}, "search": ["the learned potential PET-MAD, with D3's dispersion, relaxed 48 placings of 3 pairs of endings, and has a work of separation of 3.36 J/m² for this one", "TiAl ends, before relaxing and in one cell of its face, in TiAl, TiAl at 2.3 Å", "Ti₅Si₄ ends, before relaxing and in one cell of its face, in Ti, Si₂ at 0.5 Å, Ti₂ at 1.1 Å, Si₂ at 1.8 Å", "TiAl's (101) is (111) on the fcc-like axes that are often used for it", "Ti₅Si₄ is chiral, and the search may have laid it in either hand"], "other_endings": ["in the same DFT with Ti₅Si₄ ending in Si, Ti at 0.4 Å, Ti at 0.8 Å, Ti at 1.2 Å (the cut goes through a plane of Si₂, and leaves it partly filled, with Si), which ranks 0.23 J/m² behind: contact potential −0.38 eV and work of separation 3.11 J/m², with a bare work function of 4.01 eV for Ti₅Si₄ and Si–Al nearest across (its joined cell's furthest atom, of Al, moved 0.60 Å)", "in the same DFT with Ti₅Si₄ ending in Ti, Ti at 0.4 Å, Si₂ at 0.9 Å, Ti₂ at 1.5 Å, which ranks 0.23 J/m² behind: contact potential −0.74 eV and work of separation 2.98 J/m², with a bare work function of 3.65 eV for Ti₅Si₄ and Si–Ti nearest across (its joined cell's furthest atom, of Si, moved 1.15 Å)"], "bonding": "shortest distance across 2.45 Å (Si–Al, the film's atom first); contacts within 1.17 times their covalent radii and 0.7 Å of both atoms' shortest: Si–Al 5.8 per nm² at 2.45–2.69 Å, Si–Ti 10.1 per nm² at 2.47–3.06 Å, Ti–Ti 12.3 per nm² at 2.50–3.31 Å, Ti–Al 8.7 per nm² at 2.59–3.23 Å", "structure": {"cell_A": [[-8.419, 4.936, 0.0], [-11.225, -9.873, 0.0], [0.0, 0.0, 35.84]], "symbols": "Ti Al Ti Al Ti Al Ti Al Ti Al Ti Al Ti Al Ti Al Ti Al Ti Al Ti Al Ti Al Ti Al Ti Al Ti Al Ti Al Ti Al Ti Al Ti Al Ti Al Ti Al Ti Al Ti Al Ti Al Ti Al Ti Al Ti Al Ti Al Ti Al Ti Al Ti Al Ti Al Ti Al Ti Al Ti Al Ti Al Ti Al Ti Al Ti Al Ti Al Ti Al Ti Al Ti Al Ti Al Ti Al Ti Al Ti Al Ti Al Ti Al Ti Al Ti Ti Si Si Ti Ti Si Si Ti Ti Ti Si Si Ti Ti Si Si Ti Ti Ti Si Si Ti Ti Si Si Ti Ti Ti Si Si Ti Ti Si Si Ti Ti Ti Si Si Ti Ti Si Si Ti Ti Ti Si Si Ti Ti Si Si Ti Ti Ti Si Si Ti Ti Si Si Ti Ti Ti Si Si Ti Ti Si Si Ti Ti Ti Si Si Ti Ti Si Si Ti Ti Ti Si Si Ti Ti Si Si Ti Ti Ti Si Si Ti Ti Si Si Ti Ti Ti Si Si Ti Ti Si Si Ti", "substrate_atoms": 100, "positions_from_the_learned_potential_A": [[-8.42, -6.37, 6.86], [-15.44, -3.88, 6.74], [-16.84, -4.78, 9.14], [-15.43, -2.31, 9.12], [-16.84, -3.19, 11.43], [-7.02, -5.66, 11.43], [-8.44, -6.59, 13.78], [-15.45, -4.09, 13.7], [-16.93, -5.0, 15.92], [-15.47, -2.57, 16.08], [-14.03, -1.43, 6.86], [-12.63, -3.88, 6.74], [-14.03, -4.78, 9.14], [-12.63, -2.31, 9.12], [-14.03, -3.19, 11.43], [-12.63, -0.72, 11.43], [-14.06, -1.62, 13.7], [-12.64, -4.07, 13.72], [-14.18, -5.06, 15.98], [-12.77, -2.56, 16.04], [-11.23, -1.43, 6.86], [-9.82, -3.88, 6.74], [-11.23, -4.78, 9.14], [-9.82, -2.31, 9.12], [-11.22, -3.19, 11.43], [-9.82, -0.72, 11.43], [-11.26, -1.59, 13.86], [-9.85, -4.04, 13.67], [-11.15, -4.79, 15.98], [-9.79, -2.39, 16.1], [-2.81, -1.43, 6.86], [-9.82, 1.05, 6.74], [-11.23, 0.16, 9.14], [-9.82, 2.63, 9.12], [-11.22, 1.75, 11.43], [-1.4, -0.72, 11.43], [-2.82, -1.55, 13.79], [-9.88, 0.88, 13.74], [-11.54, -0.15, 16.86], [-9.92, 2.44, 16.05], [-8.42, -1.43, 6.86], [-7.02, -3.88, 6.74], [-8.42, -4.78, 9.14], [-7.01, -2.31, 9.12], [-8.42, -3.19, 11.43], [-7.02, -0.72, 11.43], [-8.42, -1.62, 13.69], [-7.0, -4.08, 13.64], [-8.42, -4.81, 15.82], [-7.09, -2.4, 15.9], [-8.42, 3.51, 6.86], [-7.02, 1.05, 6.74], [-8.42, 0.16, 9.14], [-7.01, 2.63, 9.12], [-8.42, 1.75, 11.43], [-18.24, -5.66, 11.43], [-8.42, 3.29, 13.78], [-6.99, 0.85, 13.67], [-8.41, 0.03, 15.85], [-6.87, 2.33, 15.93], [-5.61, -1.43, 6.86], [-12.63, 1.05, 6.74], [-5.61, -4.78, 9.14], [-4.21, -2.31, 9.12], [-5.61, -3.19, 11.43], [-4.21, -0.72, 11.43], [-5.58, -1.63, 13.67], [-12.6, 0.86, 13.78], [-14.12, -0.12, 15.91], [-4.21, -2.53, 16.07], [-16.84, -6.37, 6.86], [-4.21, 1.05, 6.74], [-5.61, 0.16, 9.14], [-15.43, -7.25, 9.12], [-5.61, 1.75, 11.43], [-15.43, -5.66, 11.43], [-16.8, -6.57, 13.67], [-4.18, 0.84, 13.74], [-5.6, -0.1, 15.96], [-4.22, 2.39, 15.94], [-14.03, -6.37, 6.86], [-12.63, -8.82, 6.74], [-2.81, 0.16, 9.14], [-12.63, -7.25, 9.12], [-14.03, -8.13, 11.43], [-12.63, -5.66, 11.43], [-14.01, -6.52, 13.67], [-12.65, -9.0, 13.78], [-2.61, -0.03, 16.84], [-12.54, -7.32, 16.02], [-11.23, -6.37, 6.86], [-18.24, -3.88, 6.74], [-11.23, -9.72, 9.14], [-9.82, -7.25, 9.12], [-11.22, -8.13, 11.43], [-9.82, -5.66, 11.43], [-11.2, -6.55, 13.77], [-18.26, -4.09, 13.7], [-11.19, -9.75, 15.99], [-9.77, -7.14, 16.66], [-15.33, -3.53, 29.1], [-9.64, -6.78, 28.52], [-11.19, -9.03, 28.63], [-15.06, -6.04, 28.31], [-17.33, -5.03, 27.81], [-14.95, -0.96, 27.72], [-6.79, 2.48, 27.09], [-16.45, -2.87, 26.95], [-14.01, -4.23, 26.68], [-10.59, -8.17, 26.23], [-15.62, -7.16, 25.82], [-18.14, -5.63, 25.47], [-14.96, -2.02, 25.28], [-7.61, 1.89, 24.74], [-16.54, -3.89, 24.63], [-14.63, -5.44, 24.17], [-9.98, -7.14, 23.98], [-11.35, -9.6, 23.61], [-17.06, -6.27, 23.21], [-14.32, -7.85, 22.79], [-12.91, -5.42, 22.46], [-17.57, -3.71, 22.25], [-15.29, -4.62, 21.78], [-6.42, 1.18, 21.7], [-14.46, -2.33, 21.11], [-15.99, -6.88, 20.95], [-18.58, -5.45, 20.62], [-13.5, -6.46, 20.23], [-16.88, -2.57, 19.81], [-14.49, -4.02, 19.45], [-6.32, 2.18, 19.35], [-13.63, -1.79, 18.62], [-15.96, -5.83, 18.54], [-17.97, -4.37, 18.15], [-14.06, -7.38, 17.96], [-12.68, -4.99, 18.04], [-2.23, -0.24, 29.1], [-4.97, 1.45, 28.52], [-6.51, -0.8, 28.63], [-10.39, 2.19, 28.31], [-4.23, -1.74, 27.81], [-13.08, -7.54, 27.72], [-4.92, -4.11, 27.09], [-3.35, 0.43, 26.95], [-9.33, 4.0, 26.68], [-5.91, 0.06, 26.23], [-10.94, 1.06, 25.82], [-5.04, -2.34, 25.47], [-13.09, -8.6, 25.28], [-5.74, -4.7, 24.74], [-3.44, -0.6, 24.63], [-9.95, 2.79, 24.17], [-5.31, 1.09, 23.98], [-6.67, -1.37, 23.61], [-3.96, -2.98, 23.21], [-9.61, 0.35, 22.8], [-8.23, 2.81, 22.46], [-4.47, -0.42, 22.24], [-2.19, -1.33, 21.78], [-12.95, -0.49, 21.72], [-12.61, -8.88, 21.11], [-11.27, 1.31, 21.0], [-5.42, -2.19, 20.59], [-8.82, 1.77, 20.22], [-3.79, 0.76, 19.8], [-1.46, -0.67, 19.42], [-12.7, 0.4, 19.35], [-11.82, -8.32, 18.61], [-11.25, 2.36, 18.64], [-4.75, -1.03, 18.19], [-9.39, 0.79, 17.97], [-8.16, 3.27, 17.99], [-8.78, -1.88, 29.1], [-11.52, -0.19, 28.52], [-13.06, -2.45, 28.63], [-8.51, -4.39, 28.31], [-10.78, -3.38, 27.81], [-8.41, 0.68, 27.72], [-11.46, -5.75, 27.09], [-9.9, -1.22, 26.95], [-7.46, -2.58, 26.68], [-12.46, -1.59, 26.23], [-9.07, -5.52, 25.82], [-11.59, -3.98, 25.47], [-8.41, -0.37, 25.28], [-12.28, -6.34, 24.74], [-9.99, -2.25, 24.63], [-8.08, -3.79, 24.17], [-11.85, -0.55, 23.98], [-13.22, -3.01, 23.61], [-10.51, -4.62, 23.21], [-7.76, -6.22, 22.79], [-6.35, -3.78, 22.45], [-11.0, -2.08, 22.25], [-8.72, -2.98, 21.76], [-11.09, -7.05, 21.72], [-7.9, -0.68, 21.06], [-9.41, -5.25, 20.95], [-11.98, -3.83, 20.6], [-6.93, -4.86, 20.22], [-10.32, -0.94, 19.8], [-7.88, -2.42, 19.4], [-10.91, -6.12, 19.37], [-7.08, -0.1, 18.55], [-9.39, -4.29, 18.47], [-11.33, -2.7, 18.15], [-7.4, -5.75, 17.9], [-5.99, -3.42, 18.01]], "relaxed_positions_A": [[-8.42, -6.37, 6.86], [-15.44, -3.88, 6.74], [-16.84, -4.78, 9.14], [-15.43, -2.31, 9.12], [-16.84, -3.19, 11.43], [-7.02, -5.66, 11.43], [-8.41, -6.64, 13.82], [-15.43, -4.11, 13.71], [-16.93, -5.02, 15.91], [-15.45, -2.61, 16.19], [-14.03, -1.43, 6.86], [-12.63, -3.88, 6.74], [-14.03, -4.78, 9.14], [-12.63, -2.31, 9.12], [-14.03, -3.19, 11.43], [-12.63, -0.72, 11.43], [-14.05, -1.65, 13.72], [-12.61, -4.08, 13.73], [-14.1, -5.11, 15.94], [-12.74, -2.56, 16.09], [-11.23, -1.43, 6.86], [-9.82, -3.88, 6.74], [-11.23, -4.78, 9.14], [-9.82, -2.31, 9.12], [-11.22, -3.19, 11.43], [-9.82, -0.72, 11.43], [-11.26, -1.61, 13.89], [-9.85, -4.07, 13.69], [-11.13, -4.83, 16.06], [-9.8, -2.42, 16.12], [-2.81, -1.43, 6.86], [-9.82, 1.05, 6.74], [-11.23, 0.16, 9.14], [-9.82, 2.63, 9.12], [-11.22, 1.75, 11.43], [-1.4, -0.72, 11.43], [-2.82, -1.55, 13.8], [-9.87, 0.86, 13.75], [-11.53, -0.12, 16.9], [-9.92, 2.46, 16.08], [-8.42, -1.43, 6.86], [-7.02, -3.88, 6.74], [-8.42, -4.78, 9.14], [-7.01, -2.31, 9.12], [-8.42, -3.19, 11.43], [-7.02, -0.72, 11.43], [-8.43, -1.66, 13.72], [-7.0, -4.1, 13.67], [-8.43, -4.84, 15.86], [-7.09, -2.43, 15.92], [-8.42, 3.51, 6.86], [-7.02, 1.05, 6.74], [-8.42, 0.16, 9.14], [-7.01, 2.63, 9.12], [-8.42, 1.75, 11.43], [-18.24, -5.66, 11.43], [-8.44, 3.25, 13.79], [-7.0, 0.83, 13.68], [-8.42, 0.02, 15.89], [-6.91, 2.33, 15.97], [-5.61, -1.43, 6.86], [-12.63, 1.05, 6.74], [-5.61, -4.78, 9.14], [-4.21, -2.31, 9.12], [-5.61, -3.19, 11.43], [-4.21, -0.72, 11.43], [-5.58, -1.64, 13.68], [-12.6, 0.85, 13.79], [-14.12, -0.13, 15.95], [-4.21, -2.52, 16.09], [-16.84, -6.37, 6.86], [-4.21, 1.05, 6.74], [-5.61, 0.16, 9.14], [-15.43, -7.25, 9.12], [-5.61, 1.75, 11.43], [-15.43, -5.66, 11.43], [-16.81, -6.6, 13.68], [-4.18, 0.84, 13.76], [-5.61, -0.12, 15.97], [-4.26, 2.39, 15.96], [-14.03, -6.37, 6.86], [-12.63, -8.82, 6.74], [-2.81, 0.16, 9.14], [-12.63, -7.25, 9.12], [-14.03, -8.13, 11.43], [-12.63, -5.66, 11.43], [-14.01, -6.51, 13.67], [-12.65, -9.01, 13.77], [-2.63, -0.02, 16.87], [-12.55, -7.35, 16.02], [-11.23, -6.37, 6.86], [-18.24, -3.88, 6.74], [-11.23, -9.72, 9.14], [-9.82, -7.25, 9.12], [-11.22, -8.13, 11.43], [-9.82, -5.66, 11.43], [-11.19, -6.58, 13.8], [-18.27, -4.11, 13.71], [-11.23, -9.75, 16.0], [-9.79, -7.32, 16.33], [-15.31, -3.44, 29.15], [-9.62, -6.69, 28.58], [-11.16, -8.94, 28.69], [-15.04, -5.95, 28.36], [-17.3, -4.94, 27.87], [-14.93, -0.88, 27.77], [-6.76, 2.56, 27.15], [-16.43, -2.78, 27.01], [-13.99, -4.14, 26.74], [-10.56, -8.08, 26.29], [-15.6, -7.08, 25.87], [-18.12, -5.54, 25.53], [-14.94, -1.93, 25.34], [-7.59, 1.97, 24.79], [-16.52, -3.8, 24.69], [-14.61, -5.35, 24.22], [-9.96, -7.05, 24.03], [-11.33, -9.51, 23.66], [-17.03, -6.18, 23.27], [-14.31, -7.76, 22.83], [-12.9, -5.33, 22.51], [-17.57, -3.62, 22.29], [-15.28, -4.52, 21.86], [-6.39, 1.28, 21.75], [-14.46, -2.22, 21.2], [-15.98, -6.77, 20.99], [-18.6, -5.36, 20.65], [-13.5, -6.37, 20.26], [-16.9, -2.5, 19.85], [-14.53, -3.89, 19.56], [-6.3, 2.29, 19.4], [-13.61, -1.7, 18.69], [-15.94, -5.71, 18.57], [-17.98, -4.29, 18.14], [-14.08, -7.33, 17.96], [-12.82, -4.88, 18.08], [-2.21, -0.15, 29.15], [-4.95, 1.54, 28.58], [-6.49, -0.71, 28.69], [-10.36, 2.28, 28.36], [-4.21, -1.65, 27.87], [-13.06, -7.46, 27.77], [-4.89, -4.02, 27.15], [-3.33, 0.51, 27.01], [-9.31, 4.09, 26.74], [-5.89, 0.14, 26.29], [-10.92, 1.15, 25.87], [-5.02, -2.25, 25.53], [-13.07, -8.51, 25.34], [-5.71, -4.61, 24.79], [-3.42, -0.51, 24.69], [-9.93, 2.88, 24.22], [-5.28, 1.18, 24.03], [-6.65, -1.28, 23.66], [-3.94, -2.89, 23.27], [-9.59, 0.43, 22.85], [-8.22, 2.9, 22.51], [-4.46, -0.34, 22.29], [-2.17, -1.23, 21.82], [-12.93, -0.39, 21.77], [-12.6, -8.79, 21.14], [-11.25, 1.4, 21.04], [-5.41, -2.11, 20.63], [-8.8, 1.86, 20.26], [-3.8, 0.84, 19.85], [-1.49, -0.56, 19.45], [-12.66, 0.47, 19.4], [-11.8, -8.23, 18.63], [-11.24, 2.42, 18.68], [-4.73, -0.98, 18.23], [-9.39, 0.85, 18.0], [-8.18, 3.34, 18.03], [-8.76, -1.8, 29.15], [-11.49, -0.11, 28.58], [-13.04, -2.36, 28.69], [-8.49, -4.31, 28.36], [-10.76, -3.3, 27.87], [-8.38, 0.77, 27.77], [-11.44, -5.66, 27.15], [-9.88, -1.13, 27.01], [-7.44, -2.5, 26.74], [-12.43, -1.5, 26.29], [-9.05, -5.43, 25.87], [-11.57, -3.9, 25.53], [-8.39, -0.28, 25.34], [-12.26, -6.25, 24.79], [-9.97, -2.16, 24.69], [-8.06, -3.7, 24.22], [-11.83, -0.47, 24.03], [-13.2, -2.93, 23.66], [-10.49, -4.53, 23.27], [-7.76, -6.12, 22.84], [-6.34, -3.69, 22.51], [-10.99, -1.99, 22.3], [-8.69, -2.89, 21.8], [-11.08, -6.95, 21.75], [-7.89, -0.58, 21.11], [-9.41, -5.16, 20.98], [-11.99, -3.73, 20.66], [-6.91, -4.76, 20.27], [-10.32, -0.88, 19.85], [-7.85, -2.3, 19.45], [-10.94, -5.98, 19.36], [-7.05, 0.02, 18.56], [-9.35, -4.18, 18.52], [-11.34, -2.65, 18.2], [-7.37, -5.68, 17.95], [-5.98, -3.38, 18.05]], "largest_force_eV_per_A": 0.036}, "run_times": ["structure search with the learned potential PET-MAD and D3 (208 atoms): 453 s on 16 vCPUs (AMD EPYC).", "r²SCAN+rVV10 relaxation of a slab in our DFT code, 7 runs (100 to 208 atoms): 68 to 795 s each on 16 vCPUs (AMD EPYC).", "r²SCAN+rVV10 single point of a slab in our DFT code, 7 runs (100 to 208 atoms): 52 to 265 s each on 16 vCPUs (AMD EPYC)."]}